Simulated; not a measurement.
{"material": "amorphous Si₆₃Ca₃₇ oxynitride with 40% N", "family": "silicate glasses and oxynitrides", "design": {"base": "Si", "second": "Ca", "second_percent": 37, "third": null, "third_percent": 0, "fourth": null, "fourth_percent": 0, "nitrogen": 40}, "nominal_atomic_percent": {"Ca": 15.69, "N": 23.04, "O": 34.56, "Si": 26.71}, "method": "The learned potential PET-MAD-S 1.6 cooled 6 melts of about 102 atoms (starting temperature 3800 to 4200 K) at 84 to 93 K/ps, with its pressure corrected to DFT's, to 45% of their starting temperature, and then to 300 K in a few ps. r²SCAN+rVV10 then relaxed each glass's atoms and volume at 0 K. Springs kept the hot anions from pairing. So fast a quench leaves more disorder than a real glass has, and the composition may really crystallise or unmix. VASP then calculated the cells in r²SCAN+rVV10 at one k-point, without spin. A cell counts as relaxed if no force is over 0.15 eV/Å. A learned potential proposes how the ions follow a strain or a field, and directions in which it slides are pinned. That can leave one cell's modulus a fifth too high. The moduli are Voigt's averages, an upper bound. Neighbours are counted within 1.32 times the cation's usual distance to its three nearest anions, and their means are over the cations. The mean bond length averages each kind of bond's median. The formation energy is from the elements' crystals and molecules, whose runs had their own cutoff and k-meshes, with no correction. The electrons' responses are plain r²SCAN's. The spectrum is of independent electrons on a finer mesh, with the empty bands raised by HSE06's shift. Tauc's line is fitted where α is 30,000 to 200,000 per cm, and no gap is given where it ends well below the cells' lowest transitions. The index is at 633 nm, from ε∞ in a finite field, with that spectrum's dispersion.", "check_against_measurements": {"summary": "Against measurements on dense films and bulk glasses of oxides and oxynitrides, this method's mean error, and its root-mean-square error in a change, were: density 1% low and 5% (45 cases); Young's modulus 18% low and 21% (29 cases); index 1% high and 3% (34 cases); dielectric constant κ 3% low and 37% (76 cases); Tauc gap 13% low and 23% (31 cases, and 1 with no value). Over amorphous materials of all sorts, they were 1% high and 2% for 50 bond lengths, and 1% high and 13% for 53 coordination numbers. No formation energy or thermal conductivity was compared.", "properties": {"density": {"bar": "met", "least_change_taken_as_resolved": "12%"}, "Young's modulus": {"bar": "missed, with an error in a change of 21% (23% among films), against a bar of 11% and 64% for predicting no change", "least_change_taken_as_resolved": "26%"}, "refractive index": {"bar": "missed, with an error in a change of 4.1% among films, against a bar of 3.5% and 19% for predicting no change", "least_change_taken_as_resolved": "7%"}, "dielectric constant κ": {"bar": "missed, with an error in a change of 37% (45% among films), against a bar of 15% and 90% for predicting no change", "least_change_taken_as_resolved": "57%"}, "Tauc gap": {"bar": "missed, with an error in a change of 23%, against a bar of 9% and 39% for predicting no change", "least_change_taken_as_resolved": "26%"}, "mean bond length": {"bar": "missed, with an error in a change of 2.7% among films, against a bar of 2% and 22% for predicting no change", "least_change_taken_as_resolved": "4%"}, "mean coordination number": {"bar": "missed, with an error in a change of 13% (15% among films), against a bar of 10% and 69% for predicting no change", "least_change_taken_as_resolved": "17%"}}}, "density_g_per_cm3": {"mean": 2.841, "standard_error": 0.018, "cells": 6}, "youngs_modulus_gpa": {"mean": 102.487, "standard_error": 4.651, "cells": 6}, "refractive_index": {"mean": 1.788, "standard_error": 0.005, "cells": 4}, "static_dielectric_constant": {"mean": 9.677, "standard_error": 0.198, "cells": 4}, "tauc_gap_ev": {"mean": 5.116, "standard_error": 0.134, "cells": 4}, "mean_coordination": {"mean": 4.721, "standard_error": 0.042, "cells": 6}, "mean_bond_length_angstrom": {"mean": 2.034, "standard_error": 0.005, "cells": 6}, "formation_energy_ev_per_atom": {"mean": -2.368, "standard_error": 0.013, "cells": 6}, "reuss_lower_bound_on_youngs_modulus_gpa": 94.066, "neighbours": {"Ca": {"N": {"number": 1.989, "median_distance_angstrom": 2.515}, "O": {"number": 3.989, "median_distance_angstrom": 2.395}}, "N": {"Ca": {"number": 1.35, "median_distance_angstrom": 2.515}, "Si": {"number": 2.343, "median_distance_angstrom": 1.713}}, "O": {"Ca": {"number": 1.796, "median_distance_angstrom": 2.395}, "Si": {"number": 1.526, "median_distance_angstrom": 1.655}}, "Si": {"N": {"number": 2.012, "median_distance_angstrom": 1.713}, "O": {"number": 1.975, "median_distance_angstrom": 1.655}}}, "spectrum": {"note": "Near and below the gap it includes the defect states that so fast a quench leaves.", "photon_energy_ev": [4.1, 4.6, 5.1, 5.6, 6.1, 6.6, 7.1, 7.6, 8.1], "epsilon_2": [0.002, 0.011, 0.052, 0.154, 0.409, 0.824, 1.373, 1.925, 2.507]}, "notes_on_the_results": {"remarks": ["HSE06's highest filled and lowest empty levels at Γ, which may be a defect's, lie 4.47, 4.27, 3.93, 4.70 eV apart in the cells. It puts the six levels on each side of the gap 1.00 eV further apart, on average, than r²SCAN does.", "Tauc's line is fitted to the cells' mean r²SCAN spectrum of independent electrons, raised by that much, where α is 30,000 to 200,000 cm⁻¹. α first reaches 10,000 cm⁻¹ at 5.25 eV and 100,000 cm⁻¹ at 6.45 eV.", "The cells' own indices are 1.774, 1.790, 1.790, 1.799, and those cells' mean density is 2.850 g/cm³."]}, "run_times": ["melt and quench on the learned potential PET-MAD-S 1.6 (with VASP's single points, to correct its pressure), 6 runs (97 to 104 atoms): 3,815 to 12,398 s each on 4 vCPUs (AMD EPYC, Intel Xeon).", "r²SCAN+rVV10 relaxation in VASP, 6 runs (97 to 104 atoms): 330 to 1,163 s each on 16 vCPUs (AMD EPYC, Intel Xeon).", "r²SCAN response to a field in VASP, 4 runs (97 to 104 atoms): 1,301 to 1,856 s each on 16 vCPUs (AMD EPYC).", "r²SCAN+rVV10 force constants in VASP, 4 runs (97 to 104 atoms): 461 to 786 s each on 16 vCPUs (AMD EPYC, Intel Xeon).", "r²SCAN+rVV10 elastic constants in VASP, 6 runs (97 to 104 atoms): 627 to 1,909 s each on 16 vCPUs (AMD EPYC, Intel Xeon).", "HSE06 levels in VASP, 4 runs (97 to 104 atoms): 148 to 250 s each on 16 vCPUs (AMD EPYC, Intel Xeon).", "r²SCAN optical spectrum in VASP, 4 runs (97 to 104 atoms): 697 to 888 s each on 16 vCPUs (AMD EPYC, Intel Xeon)."]}